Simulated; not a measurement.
{"defect": "P in place of Si", "passivant": "H", "place": "7.7 Å into the Si₀.₇₅Ge₀.₂₅ from interface 1, strained Si₀.₇₅Ge₀.₂₅(001) under SiO₂", "stack": "SiO₂ on strained Si₀.₇₅Ge₀.₂₅(001)", "series": ["H beside P on the Si site of Si₀.₇₅Ge₀.₂₅ in a stack of SiO₂ on strained Si₀.₇₅Ge₀.₂₅(001), by its depth at interface 1, strained Si₀.₇₅Ge₀.₂₅(001) under SiO₂"], "model": "The clean cell has 208 atoms and is 10.9 × 10.9 Å in the plane. It repeats 18 Å of Si₀.₇₅Ge₀.₂₅ and 12 Å of amorphous SiO₂, with no vacuum. In the plane the Si₀.₇₅Ge₀.₂₅ has r²SCAN's lattice constant of Si (a = 5.444 Å). The alloy is ordered, but its atoms that bond to the film's anions are all Si, and so are those that bear H. Its band edges are those of a 16-atom cell of another order, which in r²SCAN lay within 0.06 eV (about 10% of the gap) of the mean of six random 64-atom ones. The film is one small, fully bonded network of about 2.2 g/cm³, which stands in for the glass. The channel's atoms with one, two and three bonds to O number 2, 5 and 2 at interface 1, and 2, 5 and 0 at interface 2. The cell has the bonds of a model of SiO₂ on Si(001). That is one of 48 networks that were annealed by switching bonds under a model of springs, with six H atoms on chosen sorts of site. The learned potential PET-MAD relaxed the lowest, and r²SCAN chose among eight for a low energy, a clean gap, a small field in the channel and a usual density. The cell was aged until 47 anneals and pushes with PET-MAD proposed nothing that r²SCAN put 0.01 eV lower. r²SCAN then relaxed its atoms and its period. A real interface has many local structures, and this is only one. The disorder of so small a cell leaves a built-in field of about 0.5 V/nm in the film, in HSE06, which shifts its levels with depth. The alloy's order has two planes of pure Si and two of half Ge in turn, which a trend with depth will follow. The three planes beside interface 2 have no Ge.", "method": "Plane-wave PAW DFT in our DFT code, with waves that fade out about a cutoff of 510 eV and end at 561, the one k-point (¼, ¼, ¼) and 0.01 eV of Gaussian smearing. The meta-GGA r²SCAN and the screened hybrid HSE06 each relaxed all the atoms, at a fixed lattice. The learned potential PET-MAD, which knows no charge, relaxed 46 starts of the bare defect and 82 with the passivant, and proposed their forms. Rough neutral single points, and then the relaxed states' orbitals, suggested which charges could be stable with the Fermi level between about -0.3 and 1.2 eV on HSE06's scale below. No charge past ±4 was tried, nor past ±2 in a cell that differs from the clean one only by an O atom or an added H. r²SCAN relaxed the likeliest forms, and any that were built by rule, with the charge +1, 0 or −1 when bare and +2, +1 or 0 with the passivant. In each charge that the bare defect or the passivated one held, it also relaxed any new form among the lowest two that another learned potential found from those forms and 32 or more distortions. For the bare and the passivated defect that search had two rounds, whose starts and forms are counted together, repeats included. The second had more and other distortions, and handed up to twice as many forms to r²SCAN. HSE06 relaxed the lowest of them, and further starts. Each charge's lowest state was then solved again with a free spin and a search for lower electronic states. A charge counts only if it stays at the defect, and its periodic images are removed by this study's own solution of Komsa and Pasquarello's model for layered dielectrics. The single points are only of the charges that HSE06 holds. So small a cell can't show a shallow level. A layer's band edges are calculated apart, in the same functional on a k-mesh, and lined up by the potential at its inner atoms. They are the bulk material's, and lack a thin layer's confinement, though a monolayer's are those of the lone sheet. A crystal's have r²SCAN's shift from spin–orbit coupling, which nothing else has, and a glass's lie in the tails of its bands. No energy has vibrations or temperature.", "known_errors": "Against 10 measured activation energies of H₂'s reaction with dangling bonds and of the H's loss, with zero-point terms, HSE06 was 0.35 eV off on average (16% of their size). That missed our marks, but beat predicting no change between like cases. The others' mean misses were: HISS 0.36 eV (17%), r²SCAN 0.39 eV (18%). At the Si and Ge of a channel, its barriers counted from H₂ in the gas were on average 0.33 eV too low (21%), and its energies to free an H atom 0.48 eV too high (18%). Some of the measured barriers count from H₂ dissolved in the oxide, which could move that first error by 0.1 eV (6%) either way. Those are all in Si, SiGe, SiC or SiO₂, and no other material's, passivant's or step's energy was checked. r²SCAN's anharmonic X–H stretches were on average 2.6% from 12 measured ones, some of them on free surfaces. That failed our check, as it did no better between like cases than predicting no change. Against 10 measured levels of dangling bonds at Si and SiC under SiO₂, HSE06 was 0.58 eV off on average (28% of the gap). That failed our check, as it did no better between like cases than predicting no change. On Si its +1/0 levels were on average 0.31 eV too low (28%), and its 0/−1 levels 0.13 eV too high (12%). On SiC those of a C adatom over a second-layer C, which may not be the measured centre, were 2.01 eV too high (62%). Against 46 measured levels of main-group defects in bulk crystals, placed in the middle of such stacks' channels, HSE06 gave a value for 43, and was 0.13 eV off on average (7% of the gap). That missed our marks, but beat predicting no change between like cases. Against 24 measured levels of transition metals placed likewise, HSE06 was 0.18 eV off on average (13% of the gap). That passed our check. Against 9 measured levels in insulators, which are less surely assigned, HSE06 gave a value for 7, and was 0.54 eV off on average (8% of the insulator's calculated gap), mostly too low. That missed our marks, but beat predicting no change between like cases. Against 36 measured valence offsets at insulators, HSE06 was 0.73 eV off on average (36% of their size), mostly too low. That missed our marks, but beat predicting no change between like cases. HSE06's isotropic hyperfine couplings were a median of 22% from 9 measured ones. That missed our marks, but beat predicting no change between like cases. A 4×4 k-mesh moved r²SCAN's formation energies of seven defects by up to 0.03 eV (about 1%) in a stack on Si that is 12 Å wide, and a Si vacancy's by 0.18 eV (about 5%) in one of 11 Å. The search for forms had one round unless the method says two, and it can miss a lower one, above all in a glass. After one round, a harder search put some charge over 0.1 eV lower in r²SCAN in 18 of 70 random defects, by 0.55 eV on average (19% of those formation energies) and up to 1.3. After two, a third round did so in 8 of 50 others, by 0.47 eV on average (23% of those formation energies) and up to 1.0. A state with fewer than two unpaired electrons had our DFT code's light search for lower electronic states, and its standard one lowered none of 180 such states. In 139 defects, VASP's r²SCAN levels on the same structures differed by 0.02 eV on average (0.8% of the first layer's HSE06 gap). In 73 cases drawn at random, a wider search from another seed found a passivated form over 0.1 eV lower in r²SCAN for 21, by up to 3.44 eV (74% of its binding energy). In 69 cases, VASP's r²SCAN binding energy on the same structures differed by 0.03 eV on average (0.5%).", "notes": ["In HSE06's charge +2 and 0 the passivant isn't bonded to P209, as it is in the rest. A level between the two sorts moves the passivant, which may have a barrier.", "The lone interstitial: In HSE06's charge +1 it brings the new bonds Si55–H209 and Ge61–H209. In HSE06's charge −1 it brings the new bond Si64–H209.", "Bare: None of the other charges that were tried gave HSE06 a deep level in that range. This cell can't show a shallow level.", "With the passivant: In charge 0 it lies 8.9 Å into the Si₀.₇₅Ge₀.₂₅ from interface 1, strained Si₀.₇₅Ge₀.₂₅(001) under SiO₂.", "With the passivant: At a level outside the gap of Si₀.₇₅Ge₀.₂₅, one of the two charges would in time give its carrier to those bands. It stays at the defect here, since this thin cell's gap is wider or its own atoms hold it."], "conventions": "Edges, levels and orbitals count from each functional's own valence edge of Si₀.₇₅Ge₀.₂₅, where that layer comes nearest to the bare defect, though a lone interstitial inside that layer counts from the edge at its own place. A built-in field makes that edge vary with depth, which moves any energy that changes the charge. A binding energy is what it takes to remove the passivant, and a reaction energy is negative where passivation gives energy off. An energy at an edge or at mid-gap has the Fermi level there in Si₀.₇₅Ge₀.₂₅, and each defect in its lowest held charge. Atoms keep their numbers in the clean stack, added ones follow those, and z runs across the layers. Each near atom is at its periodic image nearest the defect, so a bond may cross the cell's edge. An IAO charge is an atom's charge in our DFT code's intrinsic atomic orbitals.", "band_edges_eV": {"HSE06": {"Si₀.₇₅Ge₀.₂₅": {"valence": 0.0, "conduction": 0.91}, "amorphous SiO₂": {"valence": -3.72, "conduction": 3.76}}, "HISS": {"Si₀.₇₅Ge₀.₂₅": {"valence": 0.0, "conduction": 1.17}, "amorphous SiO₂": {"valence": -4.24, "conduction": 4.31}}, "TASK": {"Si₀.₇₅Ge₀.₂₅": {"valence": 0.0, "conduction": 0.84}, "amorphous SiO₂": {"valence": -3.53, "conduction": 4.97}}, "r²SCAN": {"Si₀.₇₅Ge₀.₂₅": {"valence": 0.0, "conduction": 0.57}, "amorphous SiO₂": {"valence": -3.12, "conduction": 3.25}}, "G₀W₀ from HSE06, in the bulk crystal, on HSE06's scale, with no like correction to the defect's levels": {"known_error": "G₀W₀'s edges aren't shown to be better than the hybrids'. It has no vertex terms or vibrations, its gap of Si is 1.41 eV, or 26% over the 1.12 measured at room temperature, and a start from r²SCAN made seven crystals' gaps 6 to 15% narrower.", "Si₀.₇₅Ge₀.₂₅": {"valence": -0.55, "conduction": 0.63}}}, "binding_energy_eV": {"against a free H atom": {"with both in charge +1": {"HSE06": 0.63, "HISS": 0.57, "r²SCAN": 0.8}, "at the valence edge": {"HSE06": 0.81, "HISS": 0.9, "r²SCAN": 1.11}, "at mid-gap": {"HSE06": 1.27, "HISS": 1.09, "r²SCAN": 1.39}, "at the conduction edge": {"HSE06": 1.73, "HISS": 1.67, "r²SCAN": 1.68}}, "against interstitial H, as found at one place 8.3 Å into the Si₀.₇₅Ge₀.₂₅": {"at the valence edge, where HSE06 gives that the charge +1": {"HSE06": -0.35, "r²SCAN": 0.06}, "at mid-gap, where HSE06 gives that the charge −1": {"HSE06": 0.56, "r²SCAN": 0.55}, "at the conduction edge, where HSE06 gives that the charge −1": {"HSE06": 0.56, "r²SCAN": 0.55}}}, "reaction_energy_at_mid-gap_eV": {"exchanging atoms with H₂ molecules": {"HSE06": 1.0, "HISS": 1.17, "r²SCAN": 0.94}}, "effect on the gap of Si₀.₇₅Ge₀.₂₅": {"bare, it has the charge +1 across the gap, as a fixed charge or an ionised donor; with the passivant, it is neutral across the gap": ["HSE06", "TASK", "r²SCAN"], "bare, it has the charge +1 across the gap, as a fixed charge or an ionised donor; with the passivant, it has a deep level in the gap": ["HISS"]}, "lowest_held_charges_as_the_Fermi_level_rises_through_that_gap": {"bare": {"HSE06": ["+1"], "HISS": ["+1"], "TASK": ["+1"], "r²SCAN": ["+1"]}, "passivated": {"HSE06": ["0"], "HISS": ["+2", "0"], "TASK": ["0"], "r²SCAN": ["0"]}}, "charge_transition_levels_eV": {"bare": "No deep level was found.", "passivated": {"+2/+1, which are never the lowest together in HSE06": {"HSE06": 0.18, "HISS": 0.34, "TASK": -0.08, "r²SCAN": -0.08}, "+2/0": {"HSE06": 0.0, "HISS": 0.2, "TASK": -0.2, "r²SCAN": -0.19}, "+1/0, which are never the lowest together in HSE06": {"HSE06": -0.18, "HISS": 0.07, "TASK": -0.32, "r²SCAN": -0.3}}}, "agreement_of_the_functionals": {"spread_of_the_binding_energy_at_mid-gap": "0.30 eV, or 24% of HSE06's binding energy", "all_give_the_reaction_with_the_elements_one_sign": true}, "bare_at_mid-gap_in_HSE06": [{"charge": "+1", "net_spin_moment_mu_B": 0, "atoms": [{"atom": "P209", "bonds_angstrom": {"Si72": 2.308, "Si56": 2.332, "Si55": 2.34, "Ge71": 2.397}, "bond_angles_degrees": [104.9, 109.8, 110.3, 110.4, 110.6, 110.7], "iao_charge": 0.0}], "new_bonds_angstrom": {"Si55–P209": 2.34, "Si56–P209": 2.33, "Ge71–P209": 2.4, "Si72–P209": 2.31}, "largest_move_of_a_host_atom_angstrom": {"within 5 Å": 0.03, "beyond": 0.04}, "included_correction_for_periodic_images_eV": 0.04}], "passivated_in_HSE06": [{"charge": "+2", "net_spin_moment_mu_B": 0, "atoms": [{"atom": "P209", "bonds_angstrom": {"Si55": 2.308, "Si72": 2.318, "Si56": 2.318, "Ge71": 2.409}, "bond_angles_degrees": [104.2, 104.6, 110.8, 111.7, 112.7, 112.9], "iao_charge": 0.0}, {"atom": "H210", "bonds_angstrom": {"Si55": 1.559, "Ge61": 1.721}, "bond_angles_degrees": [152.8], "iao_charge": -0.11}, {"atom": "Si55", "bonds_angstrom": {"H210": 1.559, "P209": 2.308, "Si46": 2.344, "Si47": 2.347}, "bond_angles_degrees": [90.9, 107.4, 110.4, 114.3, 115.0, 115.7], "iao_charge": 0.29, "iao_charge_in_the_clean_stack": 0.02}, {"atom": "Ge61", "bonds_angstrom": {"H210": 1.721, "Si50": 2.349, "Si68": 2.361, "Ge69": 2.406}, "bond_angles_degrees": [92.0, 95.7, 110.2, 115.6, 117.8, 118.6], "iao_charge": 0.17, "iao_charge_in_the_clean_stack": -0.07}], "new_bonds_angstrom": {"Si55–P209": 2.31, "Si55–H210": 1.56, "Si56–P209": 2.32, "Ge61–H210": 1.72, "Ge71–P209": 2.41, "Si72–P209": 2.32}, "broken_bonds_angstrom": {"Si55–Ge61": 3.19}, "largest_move_of_a_host_atom_angstrom": {"within 5 Å": 0.48, "beyond": 0.06}, "localised_orbitals": [{"eV": 0.29, "spin": "both", "filling": 0.0, "share_on_the_near_atoms": 0.6, "largest_shares": {"Ge61": 0.16, "Si55": 0.1, "H210": 0.08, "P209": 0.03}}], "included_correction_for_periodic_images_eV": 0.15}, {"charge": "+1", "net_spin_moment_mu_B": 1, "atoms": [{"atom": "P209", "bonds_angstrom": {"H210": 1.601, "Si72": 2.265, "Si56": 2.274, "Ge71": 2.352}, "bond_angles_degrees": [100.3, 101.2, 101.7, 112.4, 118.3, 118.5], "iao_charge": 0.05}, {"atom": "H210", "bonds_angstrom": {"P209": 1.601, "Si55": 1.67}, "bond_angles_degrees": [177.6], "iao_charge": -0.06}, {"atom": "Si55", "bonds_angstrom": {"H210": 1.67, "Si47": 2.321, "Si46": 2.321, "Ge61": 2.35}, "bond_angles_degrees": [100.6, 101.2, 101.8, 115.8, 116.4, 116.7], "iao_charge": 0.07, "iao_charge_in_the_clean_stack": 0.02}], "new_bonds_angstrom": {"Si55–H210": 1.67, "Si56–P209": 2.27, "Ge71–P209": 2.35, "Si72–P209": 2.27, "P209–H210": 1.6}, "largest_move_of_a_host_atom_angstrom": {"within 5 Å": 0.43, "beyond": 0.09}, "hirshfeld_spins": {"P209": 0.28, "Si55": 0.26, "H210": 0.05}, "hyperfine_couplings_MHz": [{"atom": "P209", "isotope": "P-31", "isotropic": 486.4, "principal_values": [357.4, 359.3, 742.5]}, {"atom": "Si55", "isotope": "Si-29", "isotropic": -126.3, "principal_values": [-216.6, -81.2, -81.0]}, {"atom": "H210", "isotope": "H-1", "isotropic": -34.2, "principal_values": [-57.5, -57.5, 12.2]}, {"atom": "Si47", "isotope": "Si-29", "isotropic": 6.0, "principal_values": [3.7, 6.6, 7.6]}], "localised_orbitals": [{"eV": -0.53, "spin": "up", "filling": 1.0, "share_on_the_near_atoms": 0.49, "largest_shares": {"P209": 0.13, "Si55": 0.1, "H210": 0.08, "Si47": 0.03}}, {"eV": 0.45, "spin": "down", "filling": 0.0, "share_on_the_near_atoms": 0.7, "largest_shares": {"P209": 0.19, "Si55": 0.16, "H210": 0.12}}], "included_correction_for_periodic_images_eV": 0.03}, {"charge": "0", "net_spin_moment_mu_B": 0, "atoms": [{"atom": "P209", "bonds_angstrom": {"Si72": 2.281, "Si56": 2.318, "Si55": 2.334, "Ge71": 2.366}, "bond_angles_degrees": [95.9, 107.7, 112.4, 112.7, 113.6, 114.3], "iao_charge": -0.01}, {"atom": "H210", "bonds_angstrom": {"Si55": 1.648}, "iao_charge": -0.23}], "new_bonds_angstrom": {"Si55–P209": 2.33, "Si55–H210": 1.65, "Si56–P209": 2.32, "Ge71–P209": 2.37, "Si72–P209": 2.28}, "largest_move_of_a_host_atom_angstrom": {"within 5 Å": 0.39, "beyond": 0.07}, "included_correction_for_periodic_images_eV": 0.0, "near_atoms_angstrom": {"H210": [-0.08, 0.08, -1.23], "P209": [0.08, -0.08, 1.23], "Si55": [-1.09, 1.09, -0.42], "Si56": [1.34, -1.36, -0.23], "Si43": [2.74, -0.02, -1.57], "Si72": [1.36, 1.25, 2.57], "Si46": [0.07, 2.74, -1.6], "Si48": [0.02, -2.76, -1.58], "Si47": [-2.75, -0.04, -1.62], "Ge71": [-1.29, -1.4, 2.64], "Si40": [1.36, 1.29, -2.92], "Ge39": [-1.34, -1.39, -2.99], "Ge61": [-2.6, 2.56, 1.04], "Ge57": [2.73, 2.64, 1.16], "Ge63": [-2.67, -2.77, 1.15], "Ge59": [2.73, -2.79, 1.13], "Si32": [0.04, -0.02, -4.38], "Si78": [-0.05, 2.61, 3.87], "Si75": [2.7, -0.13, 3.91]}}], "hydrogen's_vibrations_in_r²SCAN": {"charge": "0", "stretches_with_only_that_bond's_atoms_moving_per_cm": [{"bond": "Si55–H210", "length_angstrom": 1.643, "with_H": {"harmonic": 1302}, "with_D": {"harmonic": 937, "anharmonic_fundamental": 877}}], "harmonic_modes_of_its_H_with_all_other_atoms_held_per_cm": [733, 881, 1300], "their_zero_point_energy_eV": {"H": 0.181, "D": 0.128}}, "higher_forms_with_the_passivant": {"charge +2": {"r²SCAN": [{"eV_higher": 0.07, "net_spin_moment_mu_B": 0, "new_bonds_angstrom": {"Si46–H210": 1.62, "Si55–P209": 2.31, "Si55–H210": 1.58, "Si56–P209": 2.35, "Ge71–P209": 2.4, "Si72–P209": 2.32}, "broken_bonds_angstrom": {"Si46–Si55": 3.17}}, {"eV_higher": 0.43, "net_spin_moment_mu_B": 0, "new_bonds_angstrom": {"Si56–P209": 2.31, "Ge71–P209": 2.38, "Si72–P209": 2.29, "P209–H210": 1.47}}, {"eV_higher": 0.47, "net_spin_moment_mu_B": 0, "new_bonds_angstrom": {"Si55–P209": 2.32, "Si56–H210": 1.83, "Ge71–P209": 2.37, "Si72–P209": 2.29, "P209–H210": 1.47}}, {"eV_higher": 0.66, "net_spin_moment_mu_B": 0, "new_bonds_angstrom": {"Si55–P209": 2.33, "Si56–P209": 2.32, "Ge71–P209": 2.38, "Si72–H210": 1.77, "P209–H210": 1.49}}]}, "charge +1": {"HSE06": [{"eV_higher": 0.08, "net_spin_moment_mu_B": 1, "new_bonds_angstrom": {"Si55–P209": 2.27, "Si55–H210": 1.57, "Si56–P209": 2.29, "Ge61–H210": 1.77, "Ge71–P209": 2.4, "Si72–P209": 2.31}, "broken_bonds_angstrom": {"Si55–Ge61": 3.29}}], "r²SCAN": [{"eV_higher": 0.06, "net_spin_moment_mu_B": 1, "new_bonds_angstrom": {"Si55–P209": 2.28, "Si56–H210": 1.67, "Ge71–P209": 2.35, "Si72–P209": 2.27, "P209–H210": 1.6}}, {"eV_higher": 0.27, "net_spin_moment_mu_B": 1, "new_bonds_angstrom": {"Si55–P209": 2.35, "Si56–P209": 2.34, "Si72–P209": 2.32, "P209–H210": 1.46}}]}, "charge 0": {"HSE06": [{"eV_higher": 0.14, "net_spin_moment_mu_B": 0, "new_bonds_angstrom": {"Si55–P209": 2.31, "Si56–P209": 2.31, "Ge71–P209": 2.64, "Si72–P209": 2.29, "P209–H210": 1.52}}], "r²SCAN": [{"eV_higher": 0.1, "net_spin_moment_mu_B": 0, "new_bonds_angstrom": {"Si55–P209": 2.37, "Si55–H210": 1.6, "Si56–P209": 2.29, "Ge71–P209": 2.37, "Si72–P209": 2.3}}, {"eV_higher": 0.13, "net_spin_moment_mu_B": 0, "new_bonds_angstrom": {"Si55–P209": 2.32, "Si56–P209": 2.31, "Ge71–P209": 2.64, "Si72–P209": 2.3, "P209–H210": 1.51}}, {"eV_higher": 0.32, "net_spin_moment_mu_B": 0, "new_bonds_angstrom": {"Si55–H210": 1.49, "Si56–P209": 2.24, "Ge71–P209": 2.31, "Si72–P209": 2.23}}, {"eV_higher": 0.43, "net_spin_moment_mu_B": 0, "new_bonds_angstrom": {"Si55–P209": 2.24, "Si56–H210": 1.49, "Ge71–P209": 2.32, "Si72–P209": 2.23}}]}}, "run_times": ["r²SCAN relaxation in our DFT code, 25 runs (208 to 209 atoms): 37 to 507 s each on 16 vCPUs (AMD EPYC, AMD EPYC 9755, AMD EPYC 9R45, Intel Xeon, Intel Xeon 6975P-C, Intel Xeon Platinum 8488C).", "search of the defect's forms with the learned potential PET-MAD, 6 runs (208 to 209 atoms): 114 to 337 s each on 16 vCPUs (AMD EPYC, Intel Xeon).", "r²SCAN single point with a search for lower states in our DFT code, 4 runs (208 to 209 atoms): 89 to 239 s each on 16 vCPUs (AMD EPYC, AMD EPYC 9R45, Intel Xeon 6975P-C).", "r²SCAN rough single points on the proposed forms in our DFT code, 16 runs (208 to 209 atoms): 25 to 177 s each on 16 vCPUs (AMD EPYC, AMD EPYC 9755, Intel Xeon, Intel Xeon 6975P-C).", "r²SCAN relaxation in our DFT code, 37 runs (208 to 209 atoms): 10 to 31 s each on one H100.", "relaxations with a learned potential, and not DFT, 14 runs (208 to 209 atoms): 5 to 10 s each on one shared H100.", "r²SCAN single point with a search for lower states in our DFT code, 4 runs (208 to 209 atoms): 11 to 12 s each on one H100.", "HSE06 relaxation in our DFT code, 8 runs (208 to 209 atoms): 219 to 1,357 s each on 16 vCPUs (AMD EPYC, AMD EPYC 9755, AMD EPYC 9R45, Intel Xeon, Intel Xeon 6975P-C).", "HSE06 single point with a search for lower states in our DFT code, 5 runs (208 to 209 atoms): 30 to 34 s each on one H100.", "HSE06 relaxation in our DFT code, 10 runs (208 to 209 atoms): 14 to 31 s each on one H100.", "HISS single point with a search for lower states in our DFT code, 4 runs (208 to 209 atoms): 44 to 47 s each on one H100.", "HISS single point with a search for lower states in our DFT code (208 atoms): 58 s on one H200.", "TASK single point with a search for lower states in our DFT code, 4 runs (208 to 209 atoms): 11 to 13 s each on one H100.", "TASK single point with a search for lower states in our DFT code (208 atoms): 91 s on 16 vCPUs (AMD EPYC).", "r²SCAN displacements of hydrogen in our DFT code (209 atoms): 532 s on 16 vCPUs (AMD EPYC 9755).", "HSE06 single point with a search for lower states in our DFT code, 3 runs (209 atoms): 539 to 1,024 s each on 32 vCPUs (AMD EPYC 9755, Intel Xeon)."]}